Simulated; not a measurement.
{"formula": "YMnO4", "space_group": "I4_1/amd", "property": "refractive index and optical absorption", "method": {"name": "r²SCAN+U by independent particles, moved to HSE06's gap, without excitons, local fields, phonons or spin–orbit coupling", "program": "dft", "known_error": "We have no test on magnets, and in our tests on 54 other crystals with direct gaps over 1.2 eV, it missed the refractive index measured below the gap by 3% on average."}, "notes": ["In a magnet one shift for all transitions is crude, and those within an ion's own shell, which colour many such crystals, are missing.", "The onsets share the error of HSE06's gap. In our tests on 44 magnetic insulators of 3d metals, HSE06 missed the measured gap, mostly an edge of absorption, by 0.7 eV on average, and was usually too wide.", "Coordinates of k are in the reciprocal axes of the conventional cell.", "The remaining notes are on the crystal's structure and ground state.", "In our tests on oxides, the gap in r²SCAN with a U missed measured ones by 0.5 eV on average, and was about as often too wide as too narrow.", "r²SCAN+U can choose the wrong magnetic order, or give one to a crystal that really has none."], "caution": "The crystal's structure or ground state is in some doubt; see the notes after the results.", "values": {"refractive_index_at_long_wavelengths": 2.09, "electronic_permittivity": 4.37, "refractive_index_at_589_nm": 2.17, "refractive_index_at_589_nm_by_polarisation": {"across c": 2.09, "along c": 2.32}, "birefringence_at_long_wavelengths": 0.209, "birefringence_at_589_nm": 0.237, "abbe_number": 17, "onset_of_direct_absorption_at_1_per_μm_eV": 3.37, "onset_above_band_gap_eV": 0.28, "onset_of_direct_absorption_at_10_per_μm_eV": 3.45, "direct_absorption_at_589_nm_per_μm": 0, "efficiency_of_an_ideal_solar_cell_0.5_μm_thick_by_direct_absorption_percent": 1.8}, "structure": {"origin_choice": 2, "cell": {"a": 7.105, "c": 6.214}, "sites": [["Y", "4a", 0, 0.75, 0.125], ["Mn", "4b", 0, 0.25, 0.375], ["O", "16h", 0, 0.069, 0.1993]], "relaxed_in": "r²SCAN+U (U = 1.7 eV on Mn)", "starting_structure": "a calculated one from the Alexandria database"}, "ground_state": {"method": "r²SCAN+U", "program": "dft", "energy_above_hull_meV_per_atom": 133, "magnetic_order": "antiferromagnetic"}, "notes_on_the_results": {"notes": ["Every transition is moved up by 1.41 eV, which makes the least direct gap 3.25 eV, as in HSE06. The band gap in HSE06 is 3.10 eV, and without phonons nothing is absorbed between the two.", "The transition across r²SCAN+U's least direct gap, at a point near k = (0.01, 0, 0.77), is forbidden or nearly so: its Kane energy 2|p|²/m is under 0.01 eV. No transition at that point up to 3.0 eV higher has a mean Kane energy of 1 eV.", "The polarisations' onsets lie close together: their spread, from where one reaches 1 per μm to where all do, is 0.06 eV.", "Up to 10 eV, the mean ε₂, smoothed by 0.1 eV, has 6 peaks, of which the lowest in energy and the most prominent are 1.4 at 3.9 eV, 6.1 at 6.7 eV, 5.7 at 7.2 eV and 4.8 at 8.3 eV.", "Sunlight (AM1.5G) offers 1.4 mA/cm² above the band gap of 3.10 eV, of which a film 500 nm thick on a mirror, with no reflection at its front, absorbs 0.7 by direct transitions. With only the radiative loss of a perfect absorber with that gap, a film's efficiency would be 1.8%.", "The remaining notes are on the crystal's structure and ground state.", "In rougher runs, whose k-points may differ, another magnetic order lies only 1.4 meV per Mn above the one that is given, and has a gap in r²SCAN+U that is about 0.4 eV narrower."]}, "run_times": {"this_property": ["HSE06 single point with band energies (12 atoms, 45 k-points, bands at 7 k-points, spin-polarised): 31 s on 16 vCPUs (AMD EPYC).", "r²SCAN+U single point with independent-particle optics (12 atoms, 256 k-points, 105 bands, k·p interpolation between the k-points, spin-polarised): 2.1 min on 4 vCPUs (AMD EPYC).", "r²SCAN+U single point with independent-particle optics (12 atoms, 256 k-points, 1 k-point for the optics, 38 empty bands, spin-polarised): 68 s on 4 vCPUs (AMD EPYC).", "Together these used 21 vCPU-minutes."]}}